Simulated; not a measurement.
{"formula": "Bi3Se2S2", "space_group": "C2/m", "property": "surface energy and work function", "of": {"face": "(4 0 -1)", "terminations": ["Bi, with S at 0.29 Å beneath it as cut", "S, with Bi at 0.48 Å beneath it as cut"]}, "method": {"name": "r²SCAN+rVV10 on a slab", "program": "dft", "known_error": "In our r²SCAN tests, work functions were 0.2 eV too low on average and up to 0.7 (37 faces of 16 crystals), and five elements' mean surface energies within 21% of measurement; compounds' are untested."}, "notes": ["The surface stress is rough: in our test on one face of a metal, it went from 0.8 to 1.9 N/m with the mesh and the thickness.", "The cut breaks 7.4 Bi–Se (2.94 to 2.97 Å) and 1.9 Bi–S (2.84 Å) bonds per nm², for the two new faces together.", "The slab's two sides differ, so its energy and stress are their means, and any pair of numbers is in the order of the terminations.", "The slab is bare and stoichiometric. A learned potential (PET-OMat) chose its cut and starting positions, from which r²SCAN+rVV10 relaxed it, with its middle held. A reconstruction may have been missed, and no other thickness was tried.", "The values leave out spin–orbit coupling."], "caution": "Some of these results are doubtful; see the notes after them.", "structure": {"cell": {"a": 15.327, "b": 4.404, "c": 6.86, "beta": 117.63}, "sites": [["Bi", "2a", 0, 0, 0], ["Bi", "4i", 0.2707, 0, 0.2858], ["Se", "4i", 0.3721, 0, 0.0118], ["S", "4i", 0.1331, 0, 0.4567]], "relaxed_in": "r²SCAN+rVV10", "starting_structure": "a calculated one from the Alexandria database", "slab": {"atoms": 28, "thickness_A": 15.2, "surface_cell": {"a": 4.4, "b": 12.42, "gamma": 79.8}}}, "values": {"mean_surface_energy_J_per_m2": 0.27, "work_function_eV": [4.23, 4.66], "mean_tensile_surface_stress_averaged_over_directions_N_per_m": 1.1, "outer_atoms_move_out_from_slab_middle_A": [{"Bi": -0.76}, {"S": 0.02}]}, "ground_state": {"method": "r²SCAN+rVV10", "program": "dft", "energy_above_hull_meV_per_atom": 134, "magnetic_order": "none"}, "notes_on_the_results": {"notes": ["Relaxing moves Se atoms by up to 2.1 Å, so the values are of a face that has rearranged, and may no longer end as it was cut.", "The atoms of so soft a crystal can stay where the learned potential left them, with forces under the limit, so the outer atoms' moves are unsure."]}, "run_times": {"this_property": ["The learned potential PET-OMat, first guess at the structure, which DFT may not use (7 atoms): 14 s on 4 vCPUs (AMD EPYC).", "The learned potential PET-OMat, screening and relaxations of candidate slabs, 3 runs (at most 112 atoms): from 37 s (1 face) to 3.4 min (15 faces) on 16 vCPUs, summing to 5.7 min.", "r²SCAN+rVV10 relaxation in a fixed cell, 3 runs (cell with vacuum): from 81 s (28 atoms, 30 k-points, 9 steps) to 2.2 min (28 atoms, 27 k-points, 8 steps) on 16 vCPUs, summing to 5.1 min.", "r²SCAN+rVV10 single point, 5 runs: from 21 s (7 atoms, 1,001 k-points) to 81 s (28 atoms, 65 k-points, cell with vacuum) on 16 vCPUs (AMD EPYC), summing to 3.2 min.", "r²SCAN+rVV10 single point (7 atoms, 896 k-points): 70 s on 4 vCPUs (Intel Xeon Platinum 8488C).", "r²SCAN+rVV10 single point with band energies (28 atoms, 56 k-points, bands at 20 k-points, cell with vacuum): 62 s on 16 vCPUs (AMD EPYC).", "Together these used 4.1 vCPU-hours.", "These runs were for 3 cuts of its faces together."]}}